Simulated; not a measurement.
{"formula": "YbSc2Bi", "space_group": "Cmcm", "property": "Bader charges", "method": {"name": "r²SCAN+rVV10, with Bader's analysis of the density", "program": "our DFT code", "known_error": "In our tests on over 100 crystals, our DFT code's and VASP's mean charges of an element differed by 0.01 e in the median, and by about 0.3 e at most, in perchlorates, where our DFT code's match a calculation with all the electrons."}, "notes": ["Sites are numbered by element in the order of the structure's list, and are given only where an element's atoms differ by 0.05 e or more.", "A Bader charge is not an oxidation state: in a salt it's usually smaller, and in an alloy it also counts how the atoms share the space.", "Our own script averages the atoms' charges, and gives any maximum of the density on a bond between two like atoms of a non-metal or metalloid to those atoms.", "Electrons between the atoms, as in an electride, count as an atom's unless the density has a maximum there.", "The values leave out spin–orbit coupling.", "The remaining notes are on the crystal's structure and ground state.", "r²SCAN binds trivalent Yb too weakly, by about 0.6 eV for each Yb atom beyond its usual error, and divalent YbCl₂ by 0.4, in our tests against measurement.", "r²SCAN+rVV10 can give a metal moments that are too large, or that the real one lacks, and can choose the wrong order."], "caution": "The crystal's structure or ground state is in some doubt; see the notes after the results.", "structure": {"cell": {"a": 4.44, "b": 21.235, "c": 4.571}, "sites": [["Yb", "4c", 0, 0.1875, 0.25], ["Sc", "4c", 0, 0.5579, 0.25], ["Sc", "4c", 0, 0.9484, 0.25], ["Bi", "4c", 0, 0.3394, 0.25]], "relaxed_in": "r²SCAN+rVV10", "starting_structure": "a guess, made by putting other elements into another crystal's structure, and relaxing or resizing it with learned potentials"}, "values": {"mean_charges_e": {"Yb": 1.26, "Sc": 0.61, "Bi": -2.0}, "charges_of_unlike_sites_e": {"Sc1": 0.67, "Sc2": 0.56}, "mean_basin_volumes_Å3": {"Yb": 19.7, "Sc": 19.5, "Bi": 45.3}, "electrons_outside_the_atoms_per_formula_unit": 0.49}, "ground_state": {"method": "r²SCAN+rVV10", "program": "our DFT code", "energy_above_hull_meV_per_atom": 0, "magnetic_order": "antiferromagnetic", "kind_of_order_is_decided_in_this_method": false}, "notes_on_the_results": {"notes": ["The density has maxima away from the nuclei, whose 0.49 electrons per formula unit belong to no atom.", "The basins leave out 4% of the cell, where the density is under 0.001 electrons per bohr³ or belongs to no atom.", "The remaining notes are on the crystal's structure and ground state.", "The magnetic order is undecided, since the lowest states are too close to rank with confidence.", "r²SCAN puts ytterbium's filled 4f states too high, which often closes a gap. In that functional the crystal's electrons nearly fill whole bands, so the real one may well be a semiconductor.", "Spin–orbit coupling takes the ground state's density of states at the Fermi level from 0.64 to 2.56 per eV per atom. So large a change may come from a sharp peak, and is then unreliable."]}, "run_times": {"this_property": ["Our DFT code, r²SCAN+rVV10 single point with Bader charges (16 atoms, 216 k-points, spin-polarised): 13 min on 16 vCPUs (Intel Xeon)."]}}